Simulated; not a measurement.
{"formula": "Hf2Ni3Si4", "space_group": "Cmce", "property": "plasma frequency and Fermi velocity", "method": {"name": "r²SCAN", "program": "The DFT code and BoltzTraP2 26.3.1", "known_error": "In our tests on 28 metals, its plasma frequencies missed the measured ones by 13% in the median and were mostly too high, most of all in the magnets Fe and FeSn, at 1.7 and 2.6 times the measured."}, "notes": ["BoltzTraP2 interpolated the bands from 396 irreducible k-points. The sums over the Fermi surface are at 300 K, without spin–orbit coupling. The plasma frequency is Drude's, unscreened. All electrons are taken to have one mean free path λ, which isn't calculated. Correlations that make electrons heavier are left out."], "values": {"plasma_frequency_eV": 3.15, "rms_fermi_velocity_1e5_m_per_s": 3.87, "resistivity_times_mean_free_path_1e-16_ohm_m2": 20.4, "lowest_plasma_frequency_eV": 2.27, "highest_plasma_frequency_eV": 3.71, "resistivity_times_mean_free_path_along_best_axis_1e-16_ohm_m2": 14.5, "resistivity_times_mean_free_path_along_worst_axis_1e-16_ohm_m2": 38.3}, "structure": {"cell": {"a": 5.15, "b": 13.583, "c": 6.825}, "sites": [["Hf", "8f", 0, 0.1038, 0.4017], ["Ni", "4a", 0, 0, 0], ["Ni", "8e", 0.25, 0.2709, 0.25], ["Si", "8e", 0.25, 0.4381, 0.25], ["Si", "8f", 0, 0.1815, 0.022]], "relaxed_in": "r²SCAN", "starting_structure": "a calculated one from the Materials Project"}, "ground_state": {"method": "r²SCAN", "program": "dft", "energy_above_hull_meV_per_atom": 0, "magnetic_order": "none"}, "notes_on_the_results": {"notes": ["The plasma frequency is 3.71 eV along a, 3.30 along c and 2.27 along b, with a root mean square of 3.15.", "The resistivity times λ is 14.5 × 10⁻¹⁶ Ω m² along a, 19.2 along c and 38.3 along b, with a harmonic mean of 20.4."]}, "run_times": {"this_property": ["r²SCAN single point with band energies, 5 runs (18 atoms, 192 k-points): from 12 s (bands at 70 k-points) to 29 s (bands at 396 k-points) on 16 vCPUs (AMD EPYC), summing to 1.8 min.", "BoltzTraP2, band interpolation and Boltzmann transport, 3 runs (18 atoms, 7 bands): from 3 s (70 irreducible k-points) to 5 s (396 irreducible k-points) on 4 vCPUs (Intel Xeon), summing to 11 s.", "Together these used 29 vCPU-minutes."]}}